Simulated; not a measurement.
{"formula": "Cs3RbAu6S5", "space_group": "P31m", "property": "Mössbauer parameters", "of": {"nucleus": "197Au"}, "method": {"name": "r²SCAN+rVV10", "program": "dft", "known_error": "Those of linear gold(I) were 11 to 38% too small, and those of square-planar gold(III) up to 1.9 mm/s off, most of all where the measured one is near zero."}, "notes": ["Spin–orbit coupling is left out, which can move the gradients at and beside Au. In our tests it moved some heavy elements' by next to nothing, and Bi's in Bi₂Se₃ by over half.", "The line was fitted to shifts from −1.47 to +2.45 mm/s, so one outside that range may be further off.", "The remaining notes are on the crystal's structure and ground state.", "The gap in r²SCAN+rVV10 is typically 20 to 30% too narrow, by our tests."], "structure": {"cell": {"a": 10.279, "c": 5.075}, "sites": [["Cs", "3c", 0.4018, 0, 0], ["Rb", "1a", 0, 0, 0.2799], ["Au", "6d", 0.1702, 0.7211, 0.5214], ["S", "2b", "1/3", "2/3", 0.2966], ["S", "3c", 0.7626, 0, 0.75]], "relaxed_in": "r²SCAN+rVV10", "starting_structure": "a calculated one, made by putting other elements into a structure from the Materials Project or the Crystallography Open Database and relaxing it with the learned potential PET-OMat"}, "values": {"sites": {"Au": {"isomer_shift_mm_per_s": null, "quadrupole_splitting_mm_per_s": -5.82, "Vzz_1e21_V_per_m2": -54.8, "asymmetry": 0.1, "Vzz_axis": "towards a neighbouring S"}}}, "ground_state": {"method": "r²SCAN+rVV10", "program": "dft", "energy_above_hull_meV_per_atom": 8, "magnetic_order": "none"}, "notes_on_the_results": {"notes": ["The parameters are for atoms at rest. Velocities are for the γ ray of 77.3 keV. The splitting has the sign of eQVzz, for the ground level's tabulated quadrupole moment Q of +547 mb (Stone, IAEA, INDC(NDS)-0833, 2021).", "At Au the isomer shift comes out as +3.26 mm/s.", "By Löwdin's projections in the DFT code, Au's d orbitals hold 9.65 electrons, and dxy + dx²−y² − (dxz + dyz)/2 − dz² is +0.25, with z along the axis of Vzz. These counts move charge from anions to cations, so they compare only between sites with like neighbours, and to about 0.03 electron. A positive imbalance makes Vzz more positive, but uneven p orbitals, which aren't counted, often outweigh it.", "The isomer shift is against a source in Pt, from the density at the nucleus by a straight line that is fitted to the measured shifts of 12 sites. It misses those by nearly a fifth of their range, so the shift isn't given as a value."]}, "run_times": {"this_property": ["r²SCAN+rVV10 single point with electric field gradients (15 atoms, 128 k-points): 65 s on 4 vCPUs (Intel Xeon).", "r²SCAN+rVV10 single point (15 atoms, 128 k-points): 42 s on 16 vCPUs (Intel Xeon).", "Together these used 16 vCPU-minutes."]}}